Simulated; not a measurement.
{"formula": "Sc7As2Te2", "space_group": "Imm2", "property": "optical response and colour of a metal", "method": {"name": "r²SCAN", "program": "dft", "known_error": "In our tests on 21 metals, its reflectance near 633 nm missed the measured one by 4 percentage points in the median, but by 19 to 28 in copper, TiN and AuAl₂, and in an earlier test by 38 in VN."}, "notes": ["The spectrum is that of independent particles, without local fields or spin–orbit coupling. The free electrons' damping isn't calculated, but taken as 0.1 eV. The transitions between bands are smeared by 0.1 eV, and their lifetimes, which would smooth peaks and dips, are left out.", "A reflectance is a flat surface's at normal incidence, and the colour is that of its mirror reflection in daylight. They and ε are means over polarisations. The film is free-standing and has that mean ε, and the sunlight is AM1.5G. The sphere is far smaller than the wavelength, and a value for a range is a mean over photon energy. The dip is the lowest clear local minimum from 390 to 750 nm, and its place is only rough.", "The lowest plasmon is taken as the first energy at which ε₁ rises through zero with an ε₂ under 2, or under 5 if that zero is sharp. The strongest peak of energy loss can lie far higher. Over 8 eV ε₁ often grazes zero, so the plasmon can be many eV wide, and another zero could have counted. Its energy hasn't been tested against measurement."], "values": {"unscreened_plasma_energy_of_free_electrons_eV": 1.4, "least_unscreened_plasma_energy_over_polarisations_eV": 1.13, "polarisation_of_plasmon_and_onset": "along a", "lowest_plasmon_eV": 16.42, "interband_onset_eV": null, "reflectance_percent": {"450 nm": 33, "550 nm": 36, "633 nm": 39, "650 nm": 39}, "permittivity_at_633_nm": {"ε1": 3.0, "ε2": 11}, "dip_in_reflectance": {"wavelength_nm": 420, "reflectance_percent": 32}, "interband_ε2": {"0.5 eV": 64, "0.75 eV": 40, "1 eV": 23, "1.25 eV": 14, "1.5 eV": 12, "2 eV": 10, "3 eV": 7.9, "5 eV": 8.5}, "colour_CIELAB": {"L*": 66, "a*": 1, "b*": 4, "C*": 5}, "sunlight_absorbed_by_an_opaque_piece_percent": 55, "daylight_through_a_10_nm_film_percent": 43, "width_of_hyperbolic_range_eV": 0.0, "absorption_of_a_small_sphere_in_water_um2_per_um3": {"400 to 700 nm": 16, "700 to 1350 nm": 9.2}, "mean_interband_ε2_from_800_to_2500_nm": 29}, "structure": {"cell": {"a": 3.869, "b": 14.365, "c": 8.75}, "sites": [["Sc", "2a", 0, 0, 0], ["Sc", "4d", 0, 0.1259, 0.4087], ["Sc", "4d", 0, 0.3182, 0.6157], ["Sc", "4d", 0, 0.3434, 0.2389], ["As", "4d", 0, 0.243, 0.9218], ["Te", "2a", 0, 0, 0.6688], ["Te", "2b", 0, 0.5, 0.7595]], "relaxed_in": "r²SCAN", "starting_structure": "a calculated one from the Alexandria database"}, "ground_state": {"method": "r²SCAN", "program": "dft", "energy_above_hull_meV_per_atom": 59, "magnetic_order": "none"}, "notes_on_the_results": {"notes": ["The free electrons' plasma energy is 1.40 eV (1.7 along a, 1.4 along b and 1.1 along c). The plasmon is given for light polarised along a, where the crystal conducts best. That polarisation's ε₁ first rises through zero at 0.12 eV, but with an ε₂ of 124 that is too damped to count as a plasmon. The lowest zero that is sharp, or has little loss, is the plasmon at 16.42 eV.", "Up to 8 eV, the mean ε₂ of the transitions between bands has a local peak of 11 at 3.4 eV. For light polarised along a, the ε₂ of the transitions between bands is already over 1 at 0.3 eV, the lowest energy that is looked at, so no onset is given. A clear window, in which it stays under 1 just above the plasmon, is looked for only where the plasmon lies under 5 eV.", "At 633 nm, depending on the polarisation, it reflects 35% along a, 37% along b and 43% along c, a contrast of 8 points.", "The absorption of a small sphere of it in water has no strong, clear peak between 0.5 and 5 eV, but rises to 51 μm² per μm³ by 5 eV. The sphere's plasmon needs ε₁ near −3.5 and a small ε₂.", "From 4.62 eV to 5.16 eV, ε₁ is negative for one polarisation and positive for another, and that is the widest of several such stretches. But to count as hyperbolic it has to be larger in size than ε₂ in both, and no such range is 0.05 eV wide. Within that stretch it comes nearest at 4.88 eV, where ε is 1.6 + 9.8i along a, −0.78 + 8.4i along b and 1.9 + 8.4i along c."]}, "run_times": {"this_property": ["r²SCAN single point with independent-particle optics (11 atoms, 225 k-points, 104 empty bands): 70 min on 4 vCPUs (AMD EPYC)."]}}